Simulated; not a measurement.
{"formula": "Mg2Ta2FeCoIr2", "space_group": "P-4m2", "property": "relaxed structure and formation energy", "method": {"name": "r²SCAN", "program": "dft", "known_error": "On magnetic metals in our tests, it missed measured formation enthalpies by 0.08 eV per atom and volumes by 2% on average. Its competing phases and elements may have used any of our builds. Put on one zero, their energies agreed within 0.13 meV per atom in nine of ten, but about one magnetic run in fifty ended in another state."}, "notes": ["A learned potential took the relaxation's first steps, and DFT finished it. No distortion of lower symmetry was looked for, except any that an order of spins or orbitals brings, so the crystal may be unstable against one.", "The values with spin–orbit coupling rest on a further run, with no atom moved and the spins started along c. All the others leave it out.", "The hull is built from a list of measured and predicted phases of these elements, in the same method. Most of those were relaxed by a learned potential and then loosely by DFT, which in a few left the potential's cell as it was.", "In our tests the cohesive energies of 22 transition metals missed by 0.4 eV per atom on average, and a compound carries its elements' errors in proportion.", "The states at the Fermi level are averaged over about 0.1 eV.", "A label such as Ir1 counts that element's sites, in the structure's order.", "Our list of phases has no other structure of this formula, so none was compared.", "r²SCAN puts the magnetic metals Cr, Fe and Co too low in energy beside many of their compounds, so one that has been made can seem unstable, most of all where that element is among its competing phases. In our tests, the formation energies of CoSb, Co₂P, Zr₂Co, HfCo₂, FeGe, FeSi and Cr₃Si lay about 0.1 to 0.2 eV per atom above measured ones, but those of Pt's alloys with Cr or Fe (CrPt₃, FePt, FePt₃ and Fe₃Pt) lay about as far below.", "r²SCAN can give a metal moments that are too large, or that the real one lacks, and can choose the wrong order."], "caution": "Some of these results are doubtful; see the notes after them.", "structure": {"cell": {"a": 4.369, "c": 6.175}, "sites": [["Mg", "2g", 0, 0.5, 0.2521], ["Ta", "2g", 0, 0.5, 0.7529], ["Fe", "1a", 0, 0, 0], ["Co", "1c", 0.5, 0.5, 0.5], ["Ir", "1b", 0.5, 0.5, 0], ["Ir", "1d", 0, 0, 0.5]], "relaxed_in": "r²SCAN", "before_relaxation": {"source": "a calculated one from the Open Quantum Materials Database", "space_group": "P-4m2", "cell": {"a": 4.366, "c": 6.18}, "sites": [["Mg", "2g", 0, 0.5, 0.2505], ["Ta", "2g", 0, 0.5, 0.7514], ["Fe", "1a", 0, 0, 0], ["Co", "1c", 0.5, 0.5, 0.5], ["Ir", "1b", 0.5, 0.5, 0], ["Ir", "1d", 0, 0, 0.5]]}}, "values": {"formation_energy_eV_per_atom": -0.384, "energy_above_hull_meV_per_atom": 63, "cohesive_energy_eV_per_atom": 5.76, "band_gap_eV": 0.0, "states_at_fermi_level_per_eV_per_atom": 0.4, "unenhanced_sommerfeld_coefficient_mJ_per_K2_per_mol_of_atoms": 0.93, "density_g_per_cm3": 12.82, "volume_Å3_per_atom": 14.73, "magnetic_order": "ferrimagnetic", "kind_of_order_is_decided_in_this_method": false, "net_moment_μB_per_formula_unit": 0.04, "formation_energy_with_spin_orbit_eV_per_atom": -0.387, "band_gap_with_spin_orbit_eV": 0.0, "states_at_fermi_level_with_spin_orbit_per_eV_per_atom": 0.41, "dimensions_of_bonding": 3, "is_polar": false, "nearest_neighbours_Å": {"Ta–Fe": 2.66, "Ta–Ir": 2.66, "Mg–Co": 2.67, "Mg–Ir": 2.67}, "neighbours": {"Mg": "2 Co at 2.67 Å, 4 Ir (2 at 2.67 and 2 at 2.68 Å), 2 Fe at 2.68 Å and 6 Ta (1 at 3.08 and 5 at 3.09 Å)", "Ta": "2 Fe at 2.66 Å, 4 Ir (2 at 2.66 and 2 at 2.68 Å), 2 Co at 2.68 Å and 6 Mg (1 at 3.08 and 5 at 3.09 Å)", "Fe": "4 Ta at 2.66 Å, 4 Mg at 2.68 Å and 6 Ir at 3.09 Å", "Co": "4 Mg at 2.67 Å, 4 Ta at 2.68 Å and 6 Ir at 3.09 Å", "Ir1": "4 Ta at 2.66 Å, 4 Mg at 2.68 Å, 2 Co at 3.09 Å and 4 Fe at 3.09 Å", "Ir2": "4 Mg at 2.67 Å, 4 Ta at 2.68 Å, 2 Fe at 3.09 Å and 4 Co at 3.09 Å"}, "lowest_mixture_of_other_formulas": [{"formula": "FeCo", "space_group": "Pm-3m", "share_of_atoms": 0.25, "formation_energy_eV_per_atom": -0.219, "structure_is_from": "the Materials Project"}, {"formula": "Ta3Ir", "space_group": "Pm-3n", "share_of_atoms": 0.25, "formation_energy_eV_per_atom": -0.542, "structure_is_by_analogy": true}, {"formula": "Mg3Ir", "space_group": "P6_3cm", "share_of_atoms": 0.25, "formation_energy_eV_per_atom": -0.35, "structure_is_from": "the Materials Project"}, {"formula": "MgTaIr2", "space_group": "I4/mmm", "share_of_atoms": 0.25, "formation_energy_eV_per_atom": -0.676, "structure_is_from": "OQMD"}], "energy_above_that_mixture_meV_per_atom": 63}, "notes_on_the_results": {"notes": ["Another order lies about as low in the rougher runs, and the net moment is small, so the kind of order isn't decided.", "The formation energy is relative to hcp Mg, bcc Ta, ferromagnetic bcc Fe, ferromagnetic fcc Co (lower in r²SCAN than its usual form) and fcc Ir."]}, "run_times": {"relaxation_and_ground_state": ["The learned potential PET-OMat, first guess at the structure, which DFT may not use (8 atoms): 11 s on 4 vCPUs (AMD EPYC).", "r²SCAN single point, 5 runs (8 atoms, spin-polarised): from 56 s (392 k-points, light settings) to 2.8 min (72 k-points) on 4 vCPUs (AMD EPYC), summing to 7.3 min.", "r²SCAN single point (16 atoms, 180 k-points, spin-polarised, light settings): 53 s on 16 vCPUs (AMD EPYC).", "r²SCAN relaxation, 5 runs (spin-polarised): from 17 s (8 atoms, 360 k-points, 5 steps) to 74 s (32 atoms, 72 k-points, 5 steps) on 16 vCPUs (AMD EPYC), summing to 3.7 min.", "r²SCAN single point, 7 runs (8 atoms): from 13 s (392 k-points, light settings) to 54 s (720 k-points, spin-polarised) on 4 vCPUs (AMD EPYC), summing to 3.1 min.", "r²SCAN single point, 11 runs (spin-polarised): from 16 s (16 atoms, 200 k-points, light settings) to 55 s (16 atoms, 360 k-points) on 16 vCPUs (AMD EPYC), summing to 5.9 min.", "r²SCAN single point with band energies (8 atoms, 720 k-points, bands at 186 k-points, spin-polarised): 28 s on 16 vCPUs (AMD EPYC).", "r²SCAN single point with density of states (8 atoms, 245 k-points, 1,960-point k-mesh for the density of states, spin-polarised): 18 s on 16 vCPUs (AMD EPYC).", "r²SCAN+SOC single point with density of states (8 atoms, 245 k-points, 1,960-point k-mesh for the density of states): 40 s on 16 vCPUs (AMD EPYC).", "Together these used 3.9 vCPU-hours."]}}